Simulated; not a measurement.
{"formula": "Bi3Ru3O11", "space_group": "Pn-3", "property": "magnetic moments under pressure", "method": {"name": "r²SCAN, from cells of slightly less and more volume with the shape and atoms relaxed, at 0 K", "program": "dft", "known_error": "In our tests of r²SCAN on three strongly magnetic metals, the net moment's fall with pressure was within 12% of the measured one in two of them, but three times too small in YFe₂, and in 29 crystals whose d ln m/d ln V was 1 or more, another meta-GGA found no magnetic order in half, and typically differed by a factor of two in the rest."}, "notes": ["The values leave out spin–orbit coupling.", "The remaining notes are on the crystal's structure and ground state.", "Without a U, r²SCAN can turn an insulating oxide or halide with moments into a metal.", "The magnetic orders were compared without spin–orbit coupling, which is strong on Ru, and can change which is lowest.", "r²SCAN can give a metal moments that are too large, or that the real one lacks, and can choose the wrong order."], "caution": "Some of these results are doubtful; see the notes after them.", "structure": {"origin_choice": 2, "cell": {"a": 9.312}, "sites": [["Bi", "4b", 0, 0, 0], ["Bi", "8e", 0.3837, 0.3837, 0.3837], ["Ru", "12g", 0.113, 0.75, 0.25], ["O", "8e", 0.1475, 0.1475, 0.1475], ["O", "12f", 0.59, 0.25, 0.25], ["O", "24h", 0.0364, 0.1002, 0.7561]], "relaxed_in": "r²SCAN", "starting_structure": "a measured one from the Crystallography Open Database"}, "values": {"log_moment_slope_with_log_volume": 5.82, "hydrostatic_bulk_modulus_GPa": 154}, "ground_state": {"method": "r²SCAN", "program": "dft", "energy_above_hull_meV_per_atom": 0, "magnetic_order": "ferrimagnetic", "kind_of_order_is_decided_in_this_method": false}, "notes_on_the_results": {"notes": ["With 2% less and more volume (steps of 0.02 in ln V), and the shape and atoms relaxed, in the same magnetic order, the pressure changes by +3.27 and −2.88 GPa, which is a bulk modulus of 154 GPa.", "The integral of the spin density's size, which is 0.18 μB per atom, changes by −10.87% when squeezed and by +12.39% when stretched, so d ln m/d ln V is 5.82. The net moment changes by −0.067 and +0.100 μB per formula unit.", "Its elastic constants didn't settle whether the structure is mechanically stable, and these results are for it with its symmetry kept.", "The remaining notes are on the crystal's structure and ground state.", "One compound that might be among its lowest competing phases, Bi₁₅Ru₁₆O₅₅ (from the Materials Project, space group Cm, with 172 atoms in its primitive cell), went uncalculated, so the energy above the hull may be too low.", "The magnetic order is undecided, since the lowest states are too close to rank with confidence.", "In its magnetic order, a distortion shifts atoms by up to 0.03 Å, which is averaged out in the structure that is given."]}, "run_times": {"this_property": ["r²SCAN relaxation in a fixed cell, 5 runs (68 atoms, 108 k-points, spin-polarised): from 4.0 min to 6.2 min (both of those: 6 steps) on 16 vCPUs (AMD EPYC), summing to 26 min."]}}